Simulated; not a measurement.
{"material": "amorphous SiO₂/largely crystalline HfO₂ with an oxide layer of 75% Zr and 25% Na", "family": "dipole layers between amorphous silica and largely crystalline hafnia", "design": {"dopant": "Zr", "codopant": "Na", "share": 25}, "added_cations_1e14_per_cm2": {"Na": 1.81, "Zr": 5.44}, "method": "Learned potentials made this structure. NEP89 quenched the two films, and PET-MAD relaxed them, and then, with every mass set to 25 u, melted the middle of the stack at 5000 K, held it at 3200 K for 4.5 ps, cooled it to 1400 K in 9 ps and then to 100 K, and relaxed it. r²SCAN at 500 eV (PAW, Γ point, dipole correction) then relaxed it for up to 12 steps, towards 0.12 eV/Å. Atoms tagged 0 stayed where the potentials put them, and those tagged 2 moved as one body. The undoped stacks' and crystalline oxides' values were calculated beforehand in the DFT code, with the same PAW files. A threshold shift is the vacuum step of a blank, which is the same stack with a layer of HfO₂, less this stack's.", "check_against_measurements": "This method missed its check: for six elements, differences between mean shifts were 0.32 V off, where 0.25 was allowed and predicting no change gives 0.44. That supports a large change's direction, and not its size. The other quantities are unchecked. No measured shift was compared for Na. No measured shift was compared for Zr.", "limits": "There is no silicon channel, gate metal or fixed charge, and the layer was put at the interface by hand. The potentials have no explicit long-range electrostatics. PET-MAD's energies favour large dipoles more than r²SCAN's do, so it probably exaggerates differences between layers. The slab's free faces can set its gap. The melt's height is fixed by an assumed volume for each oxide, which the added thickness mostly repeats.", "note": "This is one small glass. Its step scatters from glass to glass by 0.6 to 1.2 V, depending on the layer, so only the mean of many is a prediction. A state's shares are as the DFT code divides it among the atoms, and another division would give other shares.", "zero_of_the_shifts": "The blank only adds HfO₂ to HfO₂, which should shift nothing, yet its vacuum step lies 0.26 ± 0.05 V from that of the stack with no layer, for an unknown cause. So the zero of these shifts is unsure by about that much, and those from the blank were mostly more negative than the measured ones.", "threshold_shift_of_all_cells_V": {"mean": -0.462, "standard_error": 0.076, "cells": 128, "mean_from_the_stack_with_no_layer": -0.198}, "r2SCAN": {"vacuum_step_hafnia_less_silica_eV": 0.057, "slab_gap_eV": 4.108, "highest_filled_state_shares": {"O": 0.95, "Si": 0.0, "Hf": 0.05, "Zr": 0.0, "Na": 0.0}, "lowest_empty_state_shares": {"O": 0.47, "Si": 0.06, "Hf": 0.02, "Zr": 0.44, "Na": 0.01}, "threshold_shift_V": -1.953, "largest_force_left_eV_per_angstrom": 0.062, "dopants": {"Na": {"effective_coordination_number": 4.42, "oxygen_bond_angstrom": 2.398, "share_of_its_oxygens_on_Si": 0.64, "share_of_its_oxygens_on_Hf": 0.45}, "Zr": {"effective_coordination_number": 5.17, "oxygen_bond_angstrom": 2.069, "share_of_its_oxygens_on_Si": 0.72, "share_of_its_oxygens_on_Hf": 0.28}}, "Si_O_Si_bridges": 38, "oxygens_on_one_Si": 21, "O_O_bonds": 0}, "structure_from_the_learned_potentials": {"cell_angstrom": [10.5, 10.5, 29.0], "elements": "O O O O Si Si O Si Si Si Si O O Si O O O O Si O O O Si O O O Si Si O Si Si Si Si O O O O Si O O O Si O Si O O O O Si O O O O O O Si Si O Si O O O O O Si O O O O Si O O Hf O O O O O O O O O O O O O O Hf O Hf O Hf O O Hf O O O O O Hf Hf O Hf O O O O O Hf O Hf Hf Hf O Hf O Hf O Hf O O O O O O Hf Hf Hf O Hf O O O Hf Hf Hf O O O O Hf Hf O Zr Na Zr O Zr O Zr O O Zr O O O O O Zr O O O Na O", "tags": "111001101011111101001001001001000101011101111011100000110100111010100101112111121122211222112212121121212222222112221212121211122212112121121112111111111111111111111", "positions_angstrom": [[1.453, 2.926, 10.215], [8.537, 9.534, 16.477], [7.27, 4.505, 15.166], [1.158, 9.436, 7.344], [10.282, 9.322, 8.15], [5.239, 9.361, 13.917], [4.801, 9.689, 10.297], [3.871, 9.848, 6.658], [5.928, 3.86, 15.882], [7.702, 5.45, 6.61], [3.79, 0.213, 9.555], [4.637, 7.148, 10.962], [1.21, 5.375, 11.214], [9.344, 10.034, 15.197], [7.21, 0.448, 11.718], [0.689, 7.401, 17.836], [6.388, 6.367, 6.41], [1.15, 9.449, 12.26], [8.786, 3.986, 9.003], [4.925, 8.612, 6.488], [10.242, 4.604, 9.191], [4.45, 1.598, 8.98], [5.206, 7.167, 7.171], [1.556, 1.951, 12.694], [5.641, 7.363, 8.736], [8.546, 9.056, 5.57], [4.973, 5.542, 10.833], [4.771, 2.083, 7.466], [7.656, 3.997, 5.875], [1.193, 4.482, 9.868], [1.164, 9.407, 5.732], [3.706, 4.853, 8.066], [9.131, 0.048, 5.973], [4.728, 4.872, 9.355], [3.899, 6.18, 7.131], [8.206, 3.53, 10.438], [9.299, 10.493, 7.603], [7.526, 4.268, 11.787], [6.115, 4.071, 17.504], [9.592, 5.809, 15.199], [9.624, 7.906, 7.69], [10.43, 9.728, 11.284], [3.276, 7.455, 18.248], [2.826, 4.422, 15.722], [2.563, 0.624, 10.505], [0.422, 7.996, 5.324], [8.573, 4.888, 12.858], [6.547, 5.389, 11.179], [5.498, 8.226, 10.106], [3.931, 3.467, 7.235], [6.352, 2.299, 7.334], [4.395, 0.877, 6.423], [0.125, 0.099, 5.267], [2.744, 9.601, 5.473], [2.131, 3.002, 16.179], [1.411, 1.602, 11.138], [9.46, 7.758, 6.054], [9.066, 9.16, 11.937], [7.792, 2.586, 6.681], [8.871, 6.288, 5.834], [6.524, 8.765, 13.085], [9.725, 3.253, 14.564], [5.139, 0.474, 13.605], [8.246, 1.367, 5.691], [7.459, 9.357, 11.874], [8.867, 2.793, 7.892], [10.433, 0.872, 10.979], [2.251, 5.004, 8.765], [7.91, 5.144, 8.215], [8.804, 4.602, 14.482], [3.472, 9.816, 8.246], [10.499, 9.217, 9.729], [2.044, 2.526, 18.339], [3.895, 9.928, 17.643], [1.547, 9.388, 23.731], [7.021, 8.506, 10.558], [2.801, 0.642, 14.942], [2.181, 4.303, 14.166], [3.345, 4.317, 18.086], [6.789, 5.89, 23.733], [3.267, 9.437, 20.011], [3.266, 5.798, 20.146], [1.861, 7.638, 21.914], [9.604, 9.393, 23.681], [9.601, 5.897, 23.688], [1.922, 8.749, 16.09], [8.489, 2.486, 20.14], [5.642, 0.64, 23.302], [4.392, 4.148, 21.721], [8.234, 5.894, 22.211], [5.848, 9.444, 19.699], [4.74, 7.718, 19.592], [4.391, 0.64, 21.716], [7.117, 4.142, 21.918], [7.319, 5.88, 18.392], [7.116, 0.642, 21.917], [0.505, 5.907, 19.949], [4.347, 5.9, 23.679], [5.82, 2.405, 19.711], [2.157, 5.784, 16.295], [5.646, 4.142, 23.305], [4.63, 0.576, 19.362], [7.116, 7.642, 21.92], [4.607, 4.082, 19.62], [1.865, 0.64, 21.914], [9.644, 0.642, 21.727], [9.603, 2.392, 23.682], [6.79, 9.392, 23.733], [1.862, 4.144, 21.908], [2.979, 9.39, 22.197], [4.348, 9.393, 23.67], [10.13, 0.58, 19.627], [2.059, 9.193, 18.153], [0.399, 0.64, 23.308], [9.643, 4.144, 21.728], [5.641, 7.641, 23.306], [8.755, 0.838, 18.241], [0.4, 4.141, 23.309], [8.578, 7.431, 18.069], [0.397, 7.639, 23.312], [0.577, 9.241, 19.654], [1.546, 5.887, 23.732], [8.536, 9.328, 19.941], [1.546, 2.394, 23.725], [5.926, 2.284, 15.438], [3.228, 2.412, 20.056], [7.398, 2.332, 18.465], [2.982, 5.892, 22.2], [8.232, 9.392, 22.21], [4.349, 2.393, 23.67], [9.906, 4.116, 19.646], [6.79, 2.392, 23.729], [8.299, 0.347, 14.254], [0.532, 2.38, 19.846], [8.234, 2.392, 22.208], [9.874, 7.588, 19.601], [2.981, 2.393, 22.195], [3.931, 1.82, 17.72], [8.496, 4.12, 18.148], [9.644, 7.639, 21.727], [8.452, 5.874, 20.081], [1.997, 5.832, 18.527], [7.417, 9.358, 18.165], [4.391, 7.64, 21.718], [2.343, 5.699, 12.768], [4.312, 7.652, 16.281], [6.848, 1.434, 13.514], [0.151, 0.565, 15.189], [1.015, 2.238, 14.59], [5.779, 5.776, 19.685], [0.503, 7.142, 15.718], [3.808, 8.671, 13.641], [4.014, 4.958, 11.976], [1.938, 9.414, 14.163], [0.794, 4.169, 18.141], [4.463, 4.531, 15.497], [6.115, 7.604, 17.957], [6.25, 0.632, 17.814], [10.181, 8.719, 14.657], [4.492, 0.685, 16.125], [6.706, 3.129, 12.539], [1.274, 0.636, 18.136], [1.649, 7.135, 13.95], [8.297, 1.178, 9.871], [5.481, 9.407, 15.52]]}, "structure_after_r2SCAN": {"cell_angstrom": [10.5, 10.5, 29.0], "elements": "O O O O Si Si O Si Si Si Si O O Si O O O O Si O O O Si O O O Si Si O Si Si Si Si O O O O Si O O O Si O Si O O O O Si O O O O O O Si Si O Si O O O O O Si O O O O Si O O Hf O O O O O O O O O O O O O O Hf O Hf O Hf O O Hf O O O O O Hf Hf O Hf O O O O O Hf O Hf Hf Hf O Hf O Hf O Hf O O O O O O Hf Hf Hf O Hf O O O Hf Hf Hf O O O O Hf Hf O Zr Na Zr O Zr O Zr O O Zr O O O O O Zr O O O Na O", "tags": "111001101011111101001001001001000101011101111011100000110100111010100101112111121122211222112212121121212222222112221212121211122212112121121112111111111111111111111", "positions_angstrom": [[1.392, 2.77, 9.996], [8.819, 9.114, 16.355], [7.5, 4.207, 15.188], [1.158, 9.436, 7.344], [10.282, 9.322, 8.15], [5.435, 9.076, 13.838], [4.895, 9.662, 10.269], [3.871, 9.848, 6.658], [6.159, 3.526, 15.855], [7.702, 5.45, 6.61], [3.854, 0.18, 9.553], [4.819, 7.093, 11.007], [1.24, 5.077, 11.265], [9.586, 9.674, 15.071], [7.408, 0.274, 11.698], [0.928, 7.045, 17.775], [6.388, 6.367, 6.41], [1.321, 9.299, 12.204], [8.786, 3.986, 9.003], [4.925, 8.612, 6.488], [10.242, 4.613, 9.163], [4.45, 1.598, 8.98], [5.206, 7.167, 7.171], [1.738, 2.029, 12.564], [5.641, 7.363, 8.736], [8.546, 9.056, 5.57], [5.062, 5.484, 10.835], [4.771, 2.083, 7.466], [7.656, 3.997, 5.875], [1.19, 4.376, 9.824], [1.164, 9.407, 5.732], [3.706, 4.853, 8.066], [9.131, 0.048, 5.973], [4.762, 4.877, 9.332], [3.899, 6.18, 7.131], [8.255, 3.437, 10.419], [9.299, 10.493, 7.603], [7.593, 4.096, 11.813], [6.311, 3.692, 17.485], [9.841, 5.466, 15.153], [9.624, 7.906, 7.69], [10.565, 9.613, 11.292], [3.521, 7.06, 18.177], [3.111, 4.031, 15.935], [2.623, 0.553, 10.499], [0.422, 7.996, 5.324], [8.697, 4.659, 12.857], [6.618, 5.229, 11.22], [5.594, 8.195, 10.114], [3.931, 3.467, 7.235], [6.352, 2.299, 7.334], [4.395, 0.877, 6.423], [0.125, 0.099, 5.267], [2.744, 9.601, 5.473], [2.308, 2.576, 16.183], [1.469, 1.554, 11.067], [9.46, 7.758, 6.054], [9.234, 8.941, 11.911], [7.792, 2.586, 6.681], [8.871, 6.288, 5.834], [6.705, 8.51, 12.975], [9.89, 2.913, 14.481], [5.396, 0.212, 13.626], [8.246, 1.367, 5.691], [7.641, 9.176, 11.815], [8.867, 2.793, 7.892], [10.512, 0.768, 11.075], [2.251, 5.004, 8.765], [7.91, 5.144, 8.215], [9.009, 4.286, 14.448], [3.472, 9.816, 8.246], [10.562, 9.207, 9.707], [2.244, 2.066, 18.263], [4.115, 9.574, 17.544], [1.815, 8.944, 23.604], [7.154, 8.453, 10.443], [3.003, 0.36, 14.831], [2.445, 3.904, 14.298], [3.578, 3.971, 17.76], [7.057, 5.446, 23.607], [3.538, 9.028, 19.899], [3.501, 5.264, 19.987], [2.129, 7.194, 21.787], [9.872, 8.949, 23.554], [9.869, 5.453, 23.562], [2.142, 8.415, 16.018], [8.75, 2.025, 20.006], [5.91, 0.196, 23.176], [4.66, 3.704, 21.594], [8.502, 5.45, 22.085], [6.112, 9.02, 19.568], [5.018, 7.299, 19.476], [4.659, 0.196, 21.589], [7.385, 3.698, 21.791], [7.564, 5.459, 18.285], [7.384, 0.198, 21.791], [0.731, 5.505, 19.85], [4.615, 5.456, 23.552], [6.076, 1.984, 19.602], [2.336, 5.45, 16.256], [5.914, 3.698, 23.179], [4.903, 0.156, 19.26], [7.384, 7.198, 21.794], [4.849, 3.649, 19.419], [2.133, 0.196, 21.787], [9.912, 0.198, 21.601], [9.871, 1.948, 23.556], [7.058, 8.948, 23.607], [2.13, 3.7, 21.782], [3.247, 8.946, 22.071], [4.616, 8.949, 23.544], [10.348, 0.158, 19.518], [2.306, 8.799, 18.089], [0.667, 0.196, 23.182], [9.911, 3.7, 21.602], [5.909, 7.197, 23.18], [8.992, 0.409, 18.101], [0.668, 3.697, 23.183], [8.821, 7.007, 17.941], [0.665, 7.195, 23.185], [0.828, 8.835, 19.59], [1.814, 5.443, 23.605], [8.783, 8.908, 19.808], [1.814, 1.95, 23.598], [6.206, 1.95, 15.44], [3.477, 2.043, 19.921], [7.648, 1.896, 18.344], [3.25, 5.448, 22.074], [8.5, 8.948, 22.083], [4.617, 1.949, 23.543], [10.14, 3.694, 19.537], [7.058, 1.948, 23.603], [8.487, 0.001, 14.2], [0.769, 1.948, 19.758], [8.502, 1.948, 22.082], [10.11, 7.188, 19.492], [3.249, 1.949, 22.069], [4.196, 1.471, 17.638], [8.735, 3.687, 18.022], [9.912, 7.195, 21.601], [8.698, 5.443, 19.953], [2.204, 5.457, 18.436], [7.668, 8.93, 18.025], [4.659, 7.196, 21.591], [2.403, 5.238, 12.847], [4.52, 7.248, 16.169], [7.09, 1.201, 13.513], [0.388, 0.215, 15.009], [1.274, 1.958, 14.52], [6.015, 5.356, 19.572], [0.731, 6.818, 15.668], [3.991, 8.453, 13.522], [4.096, 4.839, 11.936], [2.122, 9.116, 14.094], [1.056, 3.752, 18.09], [4.717, 4.184, 15.446], [6.354, 7.181, 17.829], [6.486, 0.21, 17.689], [10.429, 8.366, 14.522], [4.722, 0.332, 16.041], [6.825, 2.91, 12.546], [1.481, 0.217, 18.027], [1.887, 6.804, 13.898], [8.449, 1.129, 9.895], [5.67, 9.029, 15.439]]}, "run_times": ["melt and quench of 2 cells with the learned potential PET-MAD, 64 runs (165 atoms): 2,110 to 6,546 s each on 4 vCPUs (AMD EPYC, Intel Xeon).", "r²SCAN relaxation, 128 runs (165 atoms): 109 to 1,124 s each on 16 vCPUs (AMD EPYC, Intel Xeon).", "HSE06 single point, 4 runs (165 atoms): 453 to 757 s each on 16 vCPUs (AMD EPYC)."]}